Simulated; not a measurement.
{"formula": "TlAgTe2", "space_group": "I-4m2", "property": "each d shell's own U and V, and the gap and moments with them", "method": {"name": "linear response for U and V, starting from the crystal as relaxed in r²SCAN+rVV10", "program": "dft", "settings": {"element": "Ag"}, "run_in": "PBEsol+U+V", "as_run": ["Linear response in the DFT code, in PBEsol, gives this crystal no U. Ag has a full d shell, with every orbital at least 97% filled, and a full shell barely responds to a shift of its levels, so that a U from it would mean nothing."], "in_general": "U, the repulsion within a d shell, and V, that with the ligands' p shells, come from their occupations' response to shifted levels, self-consistently in PBEsol, on the ground state's structure and magnetic order. A U belongs to its functional and orbitals, here the 2+ ions'. Gaps missed measured ones by 0.7 eV on average. A 3d oxide's valence top can be falsely O p, as in LiCoO₂. The DFT code calculates the states, their responses and each U and V. Our own scripts take means, gaps and orbitals' shares from its outputs, and the middle of any V that it gives only as a range."}, "caution": "Some of these results are doubtful; see the notes after them.", "structure": {"cell": {"a": 3.516, "c": 18.803}, "sites": [["Tl", "2a", 0, 0, 0], ["Ag", "2c", 0, 0.5, 0.25], ["Te", "4e", 0, 0, 0.3653]], "relaxed_in": "r²SCAN+rVV10", "starting_structure": "a calculated one from the Materials Project"}, "values": {"mean_U_by_linear_response_in_eV": null, "mean_V_to_the_ligands_by_linear_response_in_eV": null, "band_gap_by_PBEsol+U+V_in_eV": null, "largest_moment_of_an_atom_by_PBEsol+U+V_in_μB": null, "d_share_of_the_valence-band_top_by_PBEsol+U+V_in_%": null}, "notes_on_the_results": {"notes": ["Linear response in the DFT code, in PBEsol, gives this crystal no U. Ag has a full d shell, with every orbital at least 97% filled, and a full shell barely responds to a shift of its levels, so that a U from it would mean nothing."], "on_the_method": {"caveats": ["This structure dates from 1964 and is doubtful: its published cell changes greatly when it is relaxed."]}}, "run_times": {"this_calculation": ["PBEsol+U+V ground state (4 atoms, 50 k-points): 2 s on 16 vCPUs (Intel Xeon)."]}}